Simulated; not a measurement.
{"formula": "Y5Te2", "space_group": "C2/c", "property": "relaxed structure and formation energy", "method": {"name": "r²SCAN+rVV10", "program": "dft", "known_error": "On compounds with a large volume per atom in our tests, it missed measured formation enthalpies by 0.06 eV per atom and volumes by 1.7% on average. Its competing phases and elements may have used any of our builds. Put on one zero, their energies agreed within 0.13 meV per atom in nine of ten, but about one magnetic run in fifty ended in another state."}, "notes": ["A learned potential took the relaxation's first steps, and DFT finished it. No distortion of lower symmetry was looked for, except any that an order of spins or orbitals brings, so the crystal may be unstable against one.", "In our tests the cohesive energies of 22 transition metals missed by 0.4 eV per atom on average, and a compound carries its elements' errors in proportion.", "The states at the Fermi level are averaged over about 0.1 eV.", "A label such as Y1 counts that element's sites, in the structure's order.", "The formation energy is relative to hcp Y (ferromagnetic in r²SCAN+rVV10, unlike the real metal; the moments lower that metal by about 40 meV per Y atom) and trigonal Te."], "structure": {"cell": {"a": 16.757, "b": 7.001, "c": 7.364, "beta": 95.81}, "sites": [["Y", "4e", 0, 0.1357, 0.25], ["Y", "8f", 0.0989, 0.4294, 0.9385], ["Y", "8f", 0.2231, 0.1326, 0.2887], ["Te", "8f", 0.1087, 0.1704, 0.6043]], "relaxed_in": "r²SCAN+rVV10", "before_relaxation": {"source": "a calculated one from the Alexandria database", "space_group": "C2/c", "cell": {"a": 16.869, "b": 6.982, "c": 7.368, "beta": 95.4}, "sites": [["Y", "4e", 0, 0.1381, 0.25], ["Y", "8f", 0.0987, 0.4275, 0.9379], ["Y", "8f", 0.2242, 0.1326, 0.287], ["Te", "8f", 0.1096, 0.1682, 0.6019]]}}, "values": {"formation_energy_eV_per_atom": -0.827, "cohesive_energy_eV_per_atom": 4.65, "band_gap_eV": 0.0, "states_at_fermi_level_per_eV_per_atom": 0.72, "unenhanced_sommerfeld_coefficient_mJ_per_K2_per_mol_of_atoms": 1.71, "density_g_per_cm3": 5.41, "volume_Å3_per_atom": 30.69, "magnetic_order": "antiferromagnetic", "kind_of_order_is_decided_in_this_method": false, "net_moment_μB_per_formula_unit": 0.0, "formation_energy_with_spin_orbit_eV_per_atom": -0.822, "band_gap_with_spin_orbit_eV": 0.0, "states_at_fermi_level_with_spin_orbit_per_eV_per_atom": 0.73, "dimensions_of_bonding": 3, "is_polar": false, "nearest_neighbours_Å": {"Y–Te": 3.04}, "neighbours": {"Y1": "4 Te (2 at 3.04 and 2 at 3.08 Å) and 6 Y (2 at 3.61, 2 at 3.67 and 2 at 3.72 Å)", "Y2": "3 Te (1 at 3.05, 1 at 3.07 and 1 at 3.91 Å, the nearest two 149° apart) and 9 Y at 3.59 to 3.93 Å [1 more Te at 4.37 Å]", "Y3": "3 Te (1 at 3.08 and 2 at 3.17 Å) and 8 Y at 3.55 to 3.93 Å", "Te": "8 Y (7 at 3.04 to 3.17 and 1 at 3.91 Å)"}, "energy_above_hull_meV_per_atom": null}, "notes_on_the_results": {"notes": ["The energy above the hull has no value, since the competing phases weren't searched for spins that no one atom holds, which could lower them too. Nor were the elements, so the formation energy may be too low. The crystal's state without spin lies at least 99 meV per atom above the hull, by our list of measured and predicted phases in the same method, and perhaps much more.", "The values with spin–orbit coupling rest on a further run, with no atom moved and the spins started along c. All the others leave it out. The coupling's change in the states at the Fermi level is only rough, above all near a band's edge, since its tetrahedra aren't corrected for the bands' curvature.", "Through its 4 Te, Y1 shares edges with 6 Y, and corners with 16 Y (Y–Te–Y 61 to 140°). Through its 3 Te, Y2 shares edges with 3 Y, and corners with 15 Y (Y–Te–Y 61 to 150°). Through its 3 Te, Y3 shares edges with 2 Y, and corners with 17 Y (Y–Te–Y 70 to 150°).", "The magnetic order is undecided, since the lowest states are too close to rank with confidence. The spin density's absolute value adds up to 1.77 μB per formula unit, and the moments within atomic spheres, without their signs, to 0.42. Before it's relaxed, this state lies 3.4 meV per atom below the one without spin, and 3.4 on a finer k-mesh. DFT often gives a metal weak moments that the real one lacks, so this one's may not be real.", "The lowest ferrimagnetic state lies level with this one, with the full k-points and before either is relaxed."]}, "run_times": {"relaxation_and_ground_state": ["The learned potential PET-MAD, first guess at the structure, which DFT may not use (14 atoms): 8 s on 4 vCPUs (Intel Xeon).", "r²SCAN+rVV10 single point, 18 runs: from 6 s (14 atoms, 120 k-points, light settings) to 4.8 min (28 atoms, 60 k-points, spin-polarised, light settings) on 16 vCPUs, summing to 18 min.", "r²SCAN+rVV10 relaxation, 2 runs (14 atoms, 100 k-points, spin-polarised, 6 steps): 32 to 46 s each on 16 vCPUs (AMD EPYC).", "r²SCAN+rVV10 single point, 5 runs (spin-polarised): from 4.7 min to 17 min (both of those: 14 atoms, 288 k-points) on 16 vCPUs (Intel Xeon), summing to 51 min.", "r²SCAN+rVV10 single point, 17 runs: from 26 s (14 atoms, 48 k-points, light settings) to 14 min (28 atoms, 24 k-points, spin-polarised, light settings) on 4 vCPUs (Intel Xeon), summing to 95 min.", "r²SCAN+rVV10 relaxation (14 atoms, 100 k-points, spin-polarised, 6 steps): 2.8 min on 16 vCPUs (Intel Xeon).", "r²SCAN+rVV10 single point with band energies (14 atoms, 288 k-points, bands at 304 k-points, spin-polarised): 4.5 min on 16 vCPUs (Intel Xeon).", "r²SCAN+rVV10 single point with density of states (14 atoms, 48 k-points, 384-point k-mesh for the density of states, spin-polarised): 72 s on 16 vCPUs (Intel Xeon).", "r²SCAN+rVV10+SOC single point with density of states, 2 runs (14 atoms, 48 k-points, 384-point k-mesh for the density of states): 12 to 14 min each on 16 vCPUs (Intel Xeon).", "Together these used 34 vCPU-hours."]}}